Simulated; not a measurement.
{"formula": "Ga3O3N", "space_group": "Pm", "property": "refractive index and optical absorption", "method": {"name": "r²SCAN by independent particles, moved to HSE06's gap, without excitons, local fields, phonons or spin–orbit coupling", "program": "dft", "known_error": "In our tests on 54 crystals with direct gaps over 1.2 eV, it missed the refractive index measured below the gap by 3% on average, while Abbe numbers were about a quarter too high, and absorption near the edge was often only half the measured."}, "notes": ["The onsets share the error of HSE06's gap. In our tests on 31 oxides and halides of Zn, Cd, Ga, In, Ge, Sn or Sb, HSE06's gap was nearly always narrower than the measured one, by 0.55 eV on average.", "The remaining notes are on the crystal's structure and ground state.", "The gap in r²SCAN is typically 20 to 30% too narrow, by our tests."], "caution": "The crystal's structure or ground state is in some doubt; see the notes after the results.", "values": {"refractive_index_at_long_wavelengths": 1.87, "electronic_permittivity": 3.49, "refractive_index_at_589_nm": 1.91, "refractive_index_at_589_nm_by_polarisation": {"at 3° from a": 1.9, "nearly perpendicular to the ab plane": 1.91, "along b": 1.93}, "birefringence_at_long_wavelengths": 0.034, "birefringence_at_589_nm": 0.026, "abbe_number": null, "onset_of_direct_absorption_at_1_per_μm_eV": 3.16, "onset_above_band_gap_eV": 0.62, "onset_of_direct_absorption_at_10_per_μm_eV": 4.71, "direct_absorption_at_589_nm_per_μm": 0, "efficiency_of_an_ideal_solar_cell_0.5_μm_thick_by_direct_absorption_percent": 3.0}, "structure": {"cell": {"a": 7.999, "b": 6.338, "c": 8.13, "beta": 119.33}, "sites": [["Ga", "1a", 0, 0, 0], ["Ga", "1a", 0.0629, 0, 0.6325], ["Ga", "1a", 0.4261, 0, 0.0648], ["Ga", "1b", 0.0732, 0.5, 0.6398], ["Ga", "1b", 0.4203, 0.5, 0.0544], ["Ga", "1b", 0.9909, 0.5, 0.0036], ["Ga", "2c", 0.2252, 0.2501, 0.3865], ["Ga", "2c", 0.5853, 0.2568, 0.8177], ["Ga", "2c", 0.6639, 0.2433, 0.4653], ["O", "1a", 0.1669, 0, 0.896], ["O", "1a", 0.534, 0, 0.9033], ["O", "1b", 0.1533, 0.5, 0.8954], ["O", "1b", 0.801, 0.5, 0.5191], ["O", "2c", 0.1553, 0.2507, 0.5847], ["O", "2c", 0.4895, 0.2518, 0.1996], ["O", "2c", 0.4946, 0.251, 0.5593], ["O", "2c", 0.8521, 0.2469, 0.9017], ["N", "1a", 0.1509, 0, 0.2569], ["N", "1a", 0.8016, 0, 0.5119], ["N", "1b", 0.1422, 0.5, 0.2592], ["N", "1b", 0.5313, 0.5, 0.9039]], "relaxed_in": "r²SCAN", "starting_structure": "a calculated one from the Alexandria database"}, "ground_state": {"method": "r²SCAN", "program": "dft", "energy_above_hull_meV_per_atom": 71, "magnetic_order": "none"}, "notes_on_the_results": {"notes": ["Every transition is moved up by 0.96 eV, which makes the least direct gap 2.58 eV, as in HSE06. The band gap in HSE06 is 2.54 eV, and without phonons nothing is absorbed between the two.", "The transition across r²SCAN's least direct gap, at Γ, is weak: its Kane energy 2|p|²/m is 0.03 eV, as a mean over polarisations. The first transition at that point whose mean Kane energy is 1 eV or more lies 1.32 eV higher.", "Direct absorption that is under 1 per μm, but can still matter in a thick piece, begins at the least direct gap of 2.58 eV.", "Some polarisation reaches 1 per μm at 3.06 eV, and at 3.35 eV all of them do, a spread of 0.29 eV. The first polarisation lies at 3° from a and the last along b, 90° apart.", "The mean index rises by 0.0409 from 656 to 486 nm, for an Abbe number of 22.4, which doesn't count, since the crystal absorbs at or near those wavelengths.", "Sunlight (AM1.5G) offers 5.7 mA/cm² above the band gap of 2.54 eV, of which a film 500 nm thick on a mirror, with no reflection at its front, absorbs 1.5. With only the radiative loss of a perfect absorber with that gap, a film's efficiency would be 3.0%.", "The remaining notes are on the crystal's structure and ground state.", "Another structure of this formula, one from the Materials Project in space group R-3m, lies 22 meV per atom below the crystal."]}, "run_times": {"this_property": ["HSE06 single point with band energies (28 atoms, 36 k-points, bands at 7 k-points): 60 s on 16 vCPUs (AMD EPYC).", "r²SCAN single point with independent-particle optics (28 atoms, 48 k-points, 24-point k-mesh for the optics, 204 bands, k·p interpolation between the k-points): 3.6 min on 4 vCPUs (Intel Xeon).", "r²SCAN single point with independent-particle optics (28 atoms, 48 k-points, 1 k-point for the optics, 39 empty bands): 1.9 min on 4 vCPUs (Intel Xeon).", "Together these used 38 vCPU-minutes."]}}